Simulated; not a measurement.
{"material": "Ti₃Ga on 4H-SiC(0001)", "family": "contacts to silicon carbide", "design": {"semiconductor": "4H-SiC", "face": "(0001)", "contact": "Ti3Ga"}, "name": "Ti₃Ga on 4H-SiC(0001)", "semiconductor": "4H-SiC", "semiconductor_face": "(0001)", "contact": "Ti3Ga", "contact_structure": "relaxed from COD 1523233", "contact_space_group": "P6_3/mmc", "spin": "none, so any magnetic order is left out", "terminating_element": null, "segregated_element": null, "method": "Periodic cells of alternating semiconductor and contact, each with two interfaces and its own orientation of the contact, which takes the strain. The learned potential PET-MAD chose each cell's endings and arrangement. Our DFT code then relaxed all but the semiconductor's middle in r²SCAN (PAW, 480 eV). A barrier joins r²SCAN's Fermi level to the bulk's HSE06 band edges through the electrostatic potential in that middle, with spin–orbit coupling in the valence edge. It is the named face's, and the interface energy is the mean of that face's and the opposite one's. The interface energy is against the bulk semiconductor and the strained contact, whose strain energy is the learned potential's, at the chemical potentials given, which are in the middle of any range that is left free, and against the pure element for any added atoms. That with no reservoir has each cell at the potentials that favour it least, of those that the two crystals allow. A relaxation has settled once its forces are under 0.12 eV/Å and the next step promises under 0.03 eV, or once they are under 0.35 eV/Å and two steps have gained under 0.03 eV.", "check_against_measurements": {"summary": "This method failed its comparison with measurements on such contacts. Against 8 published barriers of cleanly laid or reacted contacts on bare 6H-SiC, it was 0.39 eV off (root mean square), and 0.18 eV too high on average. Seven more, on oxygen-covered 3C-SiC, were 0.71 eV too low. Over all 15, the difference between two contacts was 0.51 eV off, which is worse than the 0.41 eV of predicting none, and had the right sign in only 12 of 23 pairs that differ by 0.2 eV or more. Most compounds, and interface energies, are unchecked. The calculated gaps are 0.11 to 0.14 eV under the measured ones in Hara's thesis (Kyoto University). So these values are this method's, and aren't known to be a real contact's.", "properties": {}}, "notes": ["on this polar face the barrier is rough, as the potential's slope in the semiconductor's middle is followed in a straight line to the face", "every interface is clean and at 0 K; the search lets the outer 3 to 4 Å of each crystal mix, which for a reactive metal can take up most or all of the contact, as that may be only 11 Å thick", "the search is short and can miss the lowest arrangement, and the barriers have no image lowering or band bending", "the k-mesh is shifted to leave out the zone's centre, so states at a band's very edge aren't sampled; a negative barrier means that the Fermi level lies in the band, and its size is rough", "VASP supplied the band edges' small steps from the k-mesh to the true extrema, and the spin–orbit shift", "the search could add or remove outer atoms, so the element that meets the contact needn't be the one that usually ends this face"], "caution": "Some of these results are doubtful; see the notes after them.", "electron_barrier_eV": 1.06, "hole_barrier_eV": 2.08, "hse06_band_gap_eV": 3.14, "interface_energy_J_per_m2": 0.33, "interface_energy_with_no_reservoir_J_per_m2": 0.75, "values_are": "means over the cells", "cells_without_a_result": 0, "barrier_standard_error_eV": 0.19, "barrier_standard_error_is": "from the 0.27 eV by which such a contact's cells usually scatter", "chemical_potentials_against_the_elements_eV": {"Si": -0.36, "C": -0.36, "Ti": -0.24, "Ga": -0.72}, "cells": [{"contact_face": "(10-10)", "contact_strains_percent": [-0.1, -6.3], "area_angstrom2": 49.2, "formula": "C55Ga8Si54Ti28", "electron_barrier_eV": 1.19, "hole_barrier_eV": 1.95, "interface_energy_J_per_m2": 0.69, "rough_electron_barrier_at_the_opposite_face_eV": 0.65, "k_mesh": [6, 4, 1], "largest_force_eV_per_angstrom": 0.051, "relaxation_settled": true, "thickest_mixed_layer_angstrom": 1.6, "contact_atoms": 36, "contact_atoms_over_3.6_angstrom_from_the_semiconductors": 17, "structure_from_the_learned_potential": {"lattice_angstrom": [[0.0, 5.327, 0.0], [-9.227, 0.0, 0.0], [1.831, -1.004, 34.697]], "species": ["Ti", "Ti", "Ga", "Ga", "Ti", "Ti", "Ti", "Ti", "Ti", "Ti", "C", "C", "C", "C", "C", "C", "Si", "Si", "Si", "Si", "Si", "Si", "C", "C", "C", "C", "C", "C", "Si", "Si", "Si", "Si", "Si", "Si", "C", "C", "C", "C", "C", "C", "Si", "Si", "Si", "Si", "Si", "Si", "C", "C", "C", "C", "C", "C", "Si", "Si", "Si", "Si", "Si", "Si", "C", "C", "C", "C", "C", "C", "Si", "Si", "Si", "Si", "Si", "Si", "C", "C", "C", "C", "C", "C", "Si", "Si", "Si", "Si", "Si", "Si", "C", "C", "C", "C", "C", "C", "Si", "Si", "Si", "Si", "Si", "Si", "C", "C", "C", "C", "C", "C", "Si", "Si", "Si", "Si", "Si", "Si", "C", "C", "C", "C", "C", "C", "Si", "Si", "Si", "Si", "Si", "Si", "Ti", "Ti", "Ti", "Ti", "Ti", "Ti", "C", "Ga", "Ga", "Ti", "Ti", "Ti", "Ti", "Ga", "Ga", "Ti", "Ti", "Ti", "Ti", "Ti", "Ti", "Ti", "Ti", "Ga", "Ga", "Ti", "Ti"], "cartesian_positions_angstrom": [[-1.817, 2.063, -14.051], [-6.336, 2.271, -14.04], [-6.471, 4.957, -13.892], [-1.846, 4.715, -13.861], [-4.59, 0.886, -12.149], [-9.234, 3.498, -12.154], [-7.736, 0.958, -11.977], [-3.087, 3.473, -11.939], [-1.518, 0.899, -11.769], [-6.136, 3.526, -11.772], [-3.081, 5.322, -10.422], [-9.218, 5.325, -10.414], [-6.152, 0.004, -10.416], [-4.617, 2.643, -10.407], [-7.688, 2.661, -10.405], [-1.543, 2.669, -10.395], [-4.603, 4.452, -9.752], [-7.708, 4.437, -9.753], [-1.524, 4.42, -9.744], [-9.215, 1.802, -9.741], [-6.143, 1.743, -9.737], [-3.1, 1.769, -9.733], [-4.613, 4.436, -7.879], [-7.688, 4.437, -7.878], [-1.539, 4.441, -7.873], [-9.227, 1.774, -7.872], [-6.154, 1.773, -7.87], [-3.078, 1.772, -7.868], [-6.152, 3.55, -7.236], [-3.076, 3.55, -7.234], [-9.227, 3.551, -7.233], [-7.69, 0.883, -7.232], [-1.537, 0.887, -7.234], [-4.616, 0.883, -7.23], [-9.228, 3.551, -5.352], [-1.538, 0.888, -5.352], [-6.152, 3.552, -5.353], [-7.689, 0.887, -5.352], [-3.076, 3.55, -5.353], [-4.614, 0.886, -5.35], [-7.69, 4.439, -4.717], [-9.227, 1.774, -4.717], [-4.614, 4.438, -4.717], [-6.152, 1.776, -4.717], [-1.538, 4.439, -4.717], [-3.076, 1.775, -4.717], [-7.69, 4.44, -2.836], [-9.227, 1.776, -2.836], [-4.614, 4.44, -2.836], [-6.152, 1.776, -2.836], [-1.538, 4.44, -2.836], [-3.076, 1.776, -2.836], [-6.152, 5.327, -2.205], [-7.69, 2.664, -2.205], [-3.076, 5.327, -2.205], [-4.614, 2.664, -2.205], [0.0, 0.0, -2.205], [-1.538, 2.664, -2.205], [-6.152, 5.327, -0.312], [-7.69, 2.664, -0.312], [-3.076, 5.327, -0.312], [-4.614, 2.664, -0.312], [0.0, 0.0, -0.312], [-1.538, 2.664, -0.312], [-7.69, 4.44, 0.312], [-9.227, 1.776, 0.312], [-4.614, 4.44, 0.312], [-6.152, 1.776, 0.312], [-1.538, 4.44, 0.312], [-3.076, 1.776, 0.312], [-7.69, 4.44, 2.199], [-9.227, 1.776, 2.199], [-4.614, 4.44, 2.199], [-6.152, 1.776, 2.199], [-1.538, 4.44, 2.199], [-3.076, 1.776, 2.199], [-9.227, 3.552, 2.83], [-1.538, 0.888, 2.83], [-6.152, 3.552, 2.83], [-7.69, 0.888, 2.83], [-3.076, 3.552, 2.83], [-4.614, 0.888, 2.83], [-9.227, 3.555, 4.732], [-1.537, 0.889, 4.731], [-6.151, 3.552, 4.731], [-7.69, 0.888, 4.731], [-3.076, 3.552, 4.731], [-4.614, 0.889, 4.729], [-7.687, 4.44, 5.348], [-9.227, 1.779, 5.346], [-4.614, 4.443, 5.347], [-6.153, 1.775, 5.345], [-1.54, 4.44, 5.348], [-3.074, 1.775, 5.345], [-3.072, 1.775, 7.243], [-6.153, 1.776, 7.242], [-7.683, 4.44, 7.248], [-1.542, 4.44, 7.248], [-9.226, 1.779, 7.248], [-4.613, 4.449, 7.247], [-9.226, 5.323, 7.851], [-4.613, 2.667, 7.842], [-7.684, 2.666, 7.872], [-1.541, 2.665, 7.872], [-3.076, 5.332, 7.88], [-6.15, 5.333, 7.88], [-4.616, 2.671, 9.723], [-9.23, 5.316, 9.747], [-7.681, 2.665, 9.78], [-1.551, 2.664, 9.78], [-6.154, 5.332, 9.79], [-3.078, 5.332, 9.79], [-9.228, 1.751, 10.33], [-4.615, 4.406, 10.377], [-7.708, 4.449, 10.388], [-1.522, 4.448, 10.388], [-6.119, 1.801, 10.391], [-3.112, 1.801, 10.393], [-6.09, 0.031, 12.245], [-3.132, 0.028, 12.245], [-7.796, 2.629, 12.281], [-1.424, 2.628, 12.278], [-9.221, 0.075, 12.468], [-4.611, 2.597, 12.652], [-9.223, 1.76, 13.786], [-6.82, 3.963, 14.286], [-2.407, 3.944, 14.278], [-7.09, 1.299, 14.425], [-2.129, 1.285, 14.418], [-9.226, 3.467, 15.081], [-4.613, 3.938, 15.523], [-9.224, 0.922, 15.953], [-4.61, 1.284, 15.798], [-2.3, 2.526, 16.766], [-6.918, 2.568, 16.784], [-2.31, 5.112, 16.785], [-6.907, 5.159, 16.812], [-9.228, 2.489, 18.296], [-4.603, 2.563, 18.309], [-9.223, 5.082, 18.377], [-4.616, 5.161, 18.273], [-2.288, 1.105, 19.165], [-6.891, 1.228, 19.227], [-2.329, 3.76, 19.667], [-6.95, 3.894, 19.644]]}, "structure_relaxed_in_r2scan": {"lattice_angstrom": [[0.0, 5.327, 0.0], [-9.227, 0.0, 0.0], [1.549, -1.034, 34.754]], "species": ["Ti", "Ti", "Ga", "Ga", "Ti", "Ti", "Ti", "Ti", "Ti", "Ti", "C", "C", "C", "C", "C", "C", "Si", "Si", "Si", "Si", "Si", "Si", "C", "C", "C", "C", "C", "C", "Si", "Si", "Si", "Si", "Si", "Si", "C", "C", "C", "C", "C", "C", "Si", "Si", "Si", "Si", "Si", "Si", "C", "C", "C", "C", "C", "C", "Si", "Si", "Si", "Si", "Si", "Si", "C", "C", "C", "C", "C", "C", "Si", "Si", "Si", "Si", "Si", "Si", "C", "C", "C", "C", "C", "C", "Si", "Si", "Si", "Si", "Si", "Si", "C", "C", "C", "C", "C", "C", "Si", "Si", "Si", "Si", "Si", "Si", "C", "C", "C", "C", "C", "C", "Si", "Si", "Si", "Si", "Si", "Si", "C", "C", "C", "C", "C", "C", "Si", "Si", "Si", "Si", "Si", "Si", "Ti", "Ti", "Ti", "Ti", "Ti", "Ti", "C", "Ga", "Ga", "Ti", "Ti", "Ti", "Ti", "Ga", "Ga", "Ti", "Ti", "Ti", "Ti", "Ti", "Ti", "Ti", "Ti", "Ga", "Ga", "Ti", "Ti"], "cartesian_positions_angstrom": [[-1.542, 1.964, -14.009], [-6.154, 2.39, -13.998], [-6.155, 5.067, -13.864], [-1.537, 4.631, -13.812], [-4.586, 0.947, -11.979], [-9.227, 3.468, -11.947], [-7.705, 0.95, -11.974], [-3.064, 3.472, -11.942], [-1.53, 0.897, -11.736], [-6.144, 3.534, -11.763], [-3.075, 5.322, -10.4], [-9.211, 5.322, -10.399], [-6.143, 0.014, -10.403], [-4.601, 2.661, -10.386], [-7.685, 2.662, -10.385], [-1.53, 2.671, -10.366], [-4.595, 4.452, -9.76], [-7.692, 4.452, -9.76], [-1.529, 4.424, -9.75], [-9.204, 1.78, -9.746], [-6.143, 1.757, -9.751], [-3.083, 1.779, -9.746], [-4.611, 4.44, -7.873], [-7.684, 4.439, -7.874], [-1.533, 4.444, -7.869], [-9.222, 1.775, -7.866], [-6.148, 1.776, -7.869], [-3.072, 1.774, -7.866], [-6.147, 3.552, -7.244], [-3.072, 3.553, -7.243], [-9.222, 3.553, -7.241], [-7.684, 0.886, -7.239], [-1.533, 0.889, -7.239], [-4.61, 0.888, -7.24], [-9.226, 3.552, -5.349], [-1.537, 0.888, -5.347], [-6.149, 3.552, -5.35], [-7.687, 0.887, -5.347], [-3.075, 3.552, -5.35], [-4.612, 0.888, -5.348], [-7.687, 4.438, -4.722], [-9.226, 1.775, -4.722], [-4.612, 4.44, -4.722], [-6.149, 1.776, -4.722], [-1.537, 4.439, -4.723], [-3.074, 1.777, -4.722], [-7.69, 4.44, -2.836], [-9.227, 1.776, -2.836], [-4.614, 4.44, -2.836], [-6.152, 1.776, -2.836], [-1.538, 4.44, -2.836], [-3.076, 1.776, -2.836], [-6.152, 5.327, -2.205], [-7.69, 2.664, -2.205], [-3.076, 5.327, -2.205], [-4.614, 2.664, -2.205], [0.0, 0.0, -2.205], [-1.538, 2.664, -2.205], [-6.152, 5.327, -0.312], [-7.69, 2.664, -0.312], [-3.076, 5.327, -0.312], [-4.614, 2.664, -0.312], [0.0, 0.0, -0.312], [-1.538, 2.664, -0.312], [-7.69, 4.44, 0.312], [-9.227, 1.776, 0.312], [-4.614, 4.44, 0.312], [-6.152, 1.776, 0.312], [-1.538, 4.44, 0.312], [-3.076, 1.776, 0.312], [-7.69, 4.44, 2.199], [-9.227, 1.776, 2.199], [-4.614, 4.44, 2.199], [-6.152, 1.776, 2.199], [-1.538, 4.44, 2.199], [-3.076, 1.776, 2.199], [-9.227, 3.552, 2.83], [-1.538, 0.888, 2.83], [-6.152, 3.552, 2.83], [-7.69, 0.888, 2.83], [-3.076, 3.552, 2.83], [-4.614, 0.888, 2.83], [-9.227, 3.554, 4.724], [-1.536, 0.888, 4.722], [-6.15, 3.55, 4.724], [-7.691, 0.887, 4.722], [-3.077, 3.55, 4.724], [-4.614, 0.888, 4.721], [-7.685, 4.439, 5.352], [-9.227, 1.779, 5.353], [-4.614, 4.444, 5.353], [-6.155, 1.772, 5.352], [-1.542, 4.439, 5.352], [-3.073, 1.772, 5.351], [-3.07, 1.772, 7.238], [-6.157, 1.771, 7.239], [-7.682, 4.437, 7.241], [-1.545, 4.436, 7.24], [-9.226, 1.778, 7.242], [-4.612, 4.452, 7.242], [-9.227, 5.32, 7.848], [-4.613, 2.668, 7.833], [-7.686, 2.665, 7.887], [-1.539, 2.664, 7.887], [-3.074, 5.33, 7.9], [-6.152, 5.329, 7.9], [-4.613, 2.672, 9.686], [-9.228, 5.309, 9.712], [-7.684, 2.661, 9.785], [-1.542, 2.661, 9.785], [-6.152, 5.33, 9.81], [-3.075, 5.33, 9.81], [-9.227, 1.724, 10.355], [-4.614, 4.384, 10.404], [-7.728, 4.451, 10.433], [-1.5, 4.451, 10.433], [-6.102, 1.816, 10.413], [-3.124, 1.816, 10.414], [-6.094, 0.054, 12.242], [-3.134, 0.056, 12.244], [-7.796, 2.579, 12.319], [-1.429, 2.579, 12.319], [-9.227, 0.081, 12.587], [-4.615, 2.548, 12.738], [-9.224, 1.751, 13.839], [-6.8, 3.959, 14.308], [-2.416, 3.964, 14.307], [-7.062, 1.303, 14.499], [-2.155, 1.307, 14.502], [-9.223, 3.456, 15.074], [-4.607, 3.896, 15.619], [-9.222, 0.934, 16.018], [-4.607, 1.244, 15.902], [-2.325, 2.502, 16.861], [-6.892, 2.504, 16.853], [-2.322, 5.105, 16.874], [-6.892, 5.107, 16.875], [-9.219, 2.432, 18.4], [-4.61, 2.535, 18.424], [-9.221, 5.051, 18.449], [-4.606, 5.145, 18.315], [-2.304, 1.126, 19.276], [-6.908, 1.132, 19.273], [-2.281, 3.79, 19.772], [-6.927, 3.796, 19.766]]}}, {"contact_face": "(0001)", "contact_strains_percent": [-6.3, -6.3], "area_angstrom2": 24.6, "formula": "C29Ga5Si27Ti20", "electron_barrier_eV": 0.92, "hole_barrier_eV": 2.21, "interface_energy_J_per_m2": -0.03, "rough_electron_barrier_at_the_opposite_face_eV": 0.54, "k_mesh": [6, 6, 1], "largest_force_eV_per_angstrom": 0.098, "relaxation_settled": true, "thickest_mixed_layer_angstrom": 1.2, "contact_atoms": 25, "contact_atoms_over_3.6_angstrom_from_the_semiconductors": 15, "structure_from_the_learned_potential": {"lattice_angstrom": [[0.0, 5.327, 0.0], [-4.614, -2.664, 0.0], [2.42, 3.1, 38.778]], "species": ["Ti", "Ga", "Ti", "Ti", "Ti", "Ti", "C", "C", "C", "Si", "Si", "Si", "C", "C", "C", "Si", "Si", "Si", "C", "C", "C", "Si", "Si", "Si", "C", "C", "C", "Si", "Si", "Si", "C", "C", "C", "Si", "Si", "Si", "C", "C", "C", "Si", "Si", "Si", "C", "C", "C", "Si", "Si", "Si", "C", "C", "C", "Si", "Si", "Si", "C", "C", "C", "Si", "Si", "Si", "Ti", "Ti", "Ti", "C", "C", "Ti", "Ti", "Ti", "Ga", "Ti", "Ti", "Ga", "Ti", "Ga", "Ti", "Ti", "Ti", "Ti", "Ti", "Ga", "Ti"], "cartesian_positions_angstrom": [[0.014, 1.768, -14.275], [-3.084, 1.783, -14.123], [-1.525, -0.895, -14.061], [-4.562, 0.882, -11.946], [-3.105, 3.509, -11.946], [-1.563, 0.935, -11.956], [-4.618, 2.663, -10.412], [-1.537, 2.664, -10.412], [-3.075, -0.004, -10.411], [-4.614, -0.89, -9.738], [-1.538, 4.438, -9.744], [-3.076, 1.773, -9.739], [-4.614, -0.89, -7.871], [-1.538, 4.437, -7.875], [-3.077, 1.773, -7.872], [-1.539, 0.885, -7.232], [-3.076, 3.549, -7.232], [-4.614, 0.886, -7.232], [-1.538, 0.887, -5.353], [-3.075, -1.776, -5.354], [-4.614, 0.886, -5.354], [-4.614, -0.889, -4.717], [-1.538, 4.438, -4.718], [-3.076, 1.775, -4.718], [-4.614, -0.888, -2.836], [-1.538, 4.44, -2.836], [-3.076, 1.776, -2.836], [-3.076, 0.0, -2.205], [0.0, 0.0, -2.205], [-1.538, 2.664, -2.205], [-3.076, 0.0, -0.312], [0.0, 0.0, -0.312], [-1.538, 2.664, -0.312], [-4.614, -0.888, 0.312], [-1.538, 4.44, 0.312], [-3.076, 1.776, 0.312], [-4.614, -0.888, 2.199], [-1.538, 4.44, 2.199], [-3.076, 1.776, 2.199], [-1.538, 0.888, 2.83], [-3.076, -1.776, 2.83], [-4.614, 0.888, 2.83], [-1.538, 0.89, 4.732], [-3.075, -1.773, 4.732], [-4.613, 0.89, 4.731], [-4.613, -0.886, 5.345], [-1.538, 4.442, 5.346], [-3.076, 1.778, 5.346], [-1.538, 4.442, 7.247], [-3.076, 1.778, 7.248], [-4.613, -0.885, 7.247], [-4.614, 2.666, 7.863], [-3.076, 0.003, 7.866], [-1.537, 2.666, 7.866], [-0.004, 5.328, 9.772], [-1.541, 2.665, 9.772], [-3.078, 0.002, 9.773], [-4.613, -0.892, 10.368], [-3.081, 1.781, 10.369], [-1.542, 4.44, 10.37], [-1.506, 2.64, 12.314], [-3.083, 0.038, 12.316], [-0.01, 5.32, 12.364], [-0.035, 3.562, 13.481], [-1.541, 0.855, 13.487], [-0.562, 2.166, 14.885], [-3.0, 1.052, 14.883], [-2.954, 3.56, 15.008], [-0.712, 4.906, 15.036], [-2.227, -0.425, 17.341], [-4.543, 0.925, 17.369], [-2.198, 2.225, 17.346], [-4.526, -1.809, 17.376], [-0.676, 4.897, 19.802], [-2.975, 0.916, 19.736], [-2.971, 3.55, 19.748], [-0.68, 2.236, 19.751], [-2.216, -0.44, 22.294], [-4.503, 0.884, 22.311], [-2.216, 2.232, 21.926], [-4.529, -1.748, 22.312]]}, "structure_relaxed_in_r2scan": {"lattice_angstrom": [[0.0, 5.327, 0.0], [-4.614, -2.664, 0.0], [2.445, 3.093, 38.779]], "species": ["Ti", "Ga", "Ti", "Ti", "Ti", "Ti", "C", "C", "C", "Si", "Si", "Si", "C", "C", "C", "Si", "Si", "Si", "C", "C", "C", "Si", "Si", "Si", "C", "C", "C", "Si", "Si", "Si", "C", "C", "C", "Si", "Si", "Si", "C", "C", "C", "Si", "Si", "Si", "C", "C", "C", "Si", "Si", "Si", "C", "C", "C", "Si", "Si", "Si", "C", "C", "C", "Si", "Si", "Si", "Ti", "Ti", "Ti", "C", "C", "Ti", "Ti", "Ti", "Ga", "Ti", "Ti", "Ga", "Ti", "Ga", "Ti", "Ti", "Ti", "Ti", "Ti", "Ga", "Ti"], "cartesian_positions_angstrom": [[0.015, 1.764, -14.184], [-3.082, 1.781, -14.121], [-1.534, -0.896, -14.06], [-4.56, 0.894, -11.926], [-3.092, 3.501, -11.922], [-1.57, 0.926, -11.93], [-4.614, 2.662, -10.402], [-1.535, 2.663, -10.403], [-3.073, -0.003, -10.403], [-4.612, -0.89, -9.756], [-1.536, 4.438, -9.76], [-3.074, 1.774, -9.755], [-4.612, -0.889, -7.873], [-1.536, 4.439, -7.876], [-3.075, 1.775, -7.873], [-1.537, 0.887, -7.242], [-3.074, 3.551, -7.242], [-4.613, 0.887, -7.242], [-1.537, 0.887, -5.351], [-3.075, -1.776, -5.351], [-4.614, 0.888, -5.351], [-4.613, -0.888, -4.722], [-1.537, 4.439, -4.722], [-3.075, 1.776, -4.722], [-4.614, -0.888, -2.836], [-1.538, 4.44, -2.836], [-3.076, 1.776, -2.836], [-3.076, 0.0, -2.205], [0.0, 0.0, -2.205], [-1.538, 2.664, -2.205], [-3.076, 0.0, -0.312], [0.0, 0.0, -0.312], [-1.538, 2.664, -0.312], [-4.614, -0.888, 0.312], [-1.538, 4.44, 0.312], [-3.076, 1.776, 0.312], [-4.614, -0.888, 2.199], [-1.538, 4.44, 2.199], [-3.076, 1.776, 2.199], [-1.538, 0.888, 2.83], [-3.076, -1.776, 2.83], [-4.614, 0.888, 2.83], [-1.541, 0.885, 4.724], [-3.08, -1.778, 4.724], [-4.618, 0.887, 4.724], [-4.618, -0.889, 5.347], [-1.544, 4.436, 5.347], [-3.079, 1.773, 5.346], [-1.549, 4.432, 7.237], [-3.084, 1.769, 7.236], [-4.623, -0.892, 7.237], [-4.624, 2.657, 7.856], [-3.085, -0.006, 7.87], [-1.548, 2.657, 7.87], [-0.019, 5.314, 9.738], [-1.554, 2.652, 9.763], [-3.092, -0.012, 9.763], [-4.626, -0.914, 10.379], [-3.103, 1.772, 10.379], [-1.547, 4.432, 10.4], [-1.543, 2.615, 12.309], [-3.12, 0.008, 12.323], [-0.005, 5.311, 12.412], [-0.098, 3.571, 13.55], [-1.574, 0.822, 13.538], [-0.547, 2.144, 14.88], [-2.996, 1.061, 14.894], [-2.866, 3.608, 15.008], [-0.634, 4.949, 15.139], [-2.174, -0.384, 17.395], [-4.527, 0.978, 17.44], [-2.172, 2.261, 17.371], [-4.469, -1.752, 17.428], [-0.653, 4.919, 19.838], [-2.951, 0.943, 19.748], [-2.944, 3.562, 19.791], [-0.665, 2.254, 19.774], [-2.177, -0.428, 22.258], [-4.481, 0.892, 22.262], [-2.19, 2.237, 21.994], [-4.51, -1.764, 22.271]]}}], "notes_on_the_results": {"notes": ["in 1 of its 2 cells the two crystals have mixed, so the interface isn't abrupt: the barrier there is that of the mixed layer found, and not of the contact's own crystal and face, and the interface energy includes the heat of that reaction, as far as this thin cell and short search let it go", "the search could add or remove atoms at the chemical potentials given, as if from a reservoir, and the interface energy includes what that gained; had the two crystals been their only source, with pure elements left over, the same cells would give 0.75 J/m², or less if those elements reacted in turn"]}, "run_times": ["structure search with the learned potential PET-MAD, 2 runs (81 to 145 atoms): 412 to 803 s each on 16 vCPUs (AMD EPYC).", "r²SCAN relaxation in our DFT code, 2 runs (81 to 145 atoms): 150 to 195 s each on 16 vCPUs (AMD EPYC).", "r²SCAN single point in our DFT code (145 atoms): 494 s on 16 vCPUs (AMD EPYC).", "r²SCAN single point in our DFT code (81 atoms): 96 s on 16 vCPUs (Intel Xeon)."]}